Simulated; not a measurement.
{"title": "Be dissolved in β-Ta", "series": ["Be in elemental metals, between the sites", "Be in elemental metals, on the host's site", "Guests in β-Ta, between the sites", "Guests in β-Ta, on the host's site"], "method": "Plane-wave PAW DFT in our DFT code, in a neutral periodic cell of the ideal crystal, of fixed size, at 0 K, with no zero-point energy or spin–orbit coupling. The learned potential PET-OMat-S 1.0 proposed starting structures, and gives none of the values. r²SCAN relaxed them with quicker settings: a 2×2×2 k-mesh, a smearing of 0.2 eV, coarser grids, larger cores for a host's late metals, and plane waves that fade out around 390 eV. r²SCAN's energies are single points at those structures, on a 5×5×5 mesh (interpolated from a coarser one) with that cutoff at 390 eV and a search for lower electronic and magnetic states, and are extrapolated from a smearing of 0.1 eV to none. PBEsol, RPBE and optB86b-vdW gave single points on the coarse mesh, with spin only where r²SCAN has moments and with those structures stretched to each one's own lattice, and take r²SCAN's correction for the mesh. Tantalum has 13 valence electrons.", "definitions": "A solution energy is that of putting one guest atom in the crystal, and is positive where that costs energy. The guest comes from hexagonal close-packed Be. A removed host atom joins the host. A relaxation volume is by how much the defect would swell the crystal at a fixed shape (which the bulk modulus also assumes), from the cell's pressure. The strain energy is roughly what that swelling would take off the solution energy, and hasn't been taken off. A route's highest saddle includes the making of any vacancy, and so is its activation energy in equilibrium, along its easiest direction. Routes and sites that aren't listed aren't compared, and may be lower.", "known_errors": "These solution energies haven't been checked against measurements. Fast diffusers' activation energies in Ti and Zr were on average 24% off the measured ones. That misses our mark for the values. In tests, a final mesh 1.6 times as dense moved 9 solution energies by 0.03 eV on average (0.9% of their size, and 0.06 eV at most). Cells of twice the size moved 15 solution energies by 0.05 eV on average (1.4% of their size, and 0.19 eV at most). VASP in our DFT code's place moved 9 solution energies by 0.01 eV on average (0.3% of their size, and 0.03 eV at most).", "host": {"name": "β-Ta", "structure": "σ type (the β phase)", "space_group": "P4_2/mnm (136)", "r²SCAN lattice constants, Å": [10.209, 10.209, 5.304], "r²SCAN bulk modulus, GPa": 203, "supercell": "120 sites, at least 14.44 Å from their images"}, "sites": {"on the Ta site": {"solution energy, eV": {"r²SCAN": 0.44, "PBEsol": 0.37, "RPBE": 0.45, "optB86b-vdW": 0.38}, "agreement": "r²SCAN, PBEsol, RPBE and optB86b-vdW put it from 0.37 to 0.45 eV, a spread of 18% of r²SCAN's value.", "in r²SCAN": {"guest's nearest atoms' distances, Å": {"Ta": [2.67, 2.72, 2.76, 2.8, 2.8, 2.8, 2.94, 2.95, 2.96, 2.97, 3.13, 3.14]}, "guest's moment, μB": 0.0, "relaxation volume, Å³": -9.3, "those distances in the perfect crystal, Å": {"Ta": [2.75, 2.79, 2.86, 2.89, 2.9, 2.9, 2.95, 2.95, 2.98, 2.98, 3.12, 3.12]}, "guest's distance from the site, Å": 0.01, "largest move of a host atom, Å": 0.1, "strain energy of the fixed cell, eV": 0.02, "atoms around the guest (x y z from it, Å)": "Ta 0.67 -2.58 0.00; Ta -1.92 -1.92 0.00; Ta -0.62 2.69 0.00; Ta 1.94 2.02 0.00; Ta 0.31 1.08 2.56; Ta 0.31 1.08 -2.57; Ta -2.57 0.61 1.30; Ta -2.57 0.61 -1.30; Ta 2.54 -0.79 1.31; Ta 2.54 -0.79 -1.31; Ta -0.39 -1.60 2.66; Ta -0.39 -1.60 -2.67", "each Wyckoff site's energy over the lowest, with the quicker settings, eV": [["2a", 0.24], ["4f", 2.26], ["8i", 1.08], ["8i", 0.0], ["8j", 0.82]]}}, "added, as an interstitial": {"solution energy, eV": {"r²SCAN": 1.42, "PBEsol": 1.48, "RPBE": 1.36, "optB86b-vdW": 1.41}, "agreement": "r²SCAN, PBEsol, RPBE and optB86b-vdW put it from 1.36 to 1.48 eV, a spread of 8% of r²SCAN's value.", "in r²SCAN": {"form": "The guest lies off the sites, 1.61 Å from the nearest.", "guest's nearest atoms' distances, Å": {"Ta": [2.17, 2.19, 2.45, 2.51, 2.51, 2.53, 2.53]}, "guest's Bader charge, e": 0.41, "guest's Bader volume, Å³": 5.9, "guest's moment, μB": 0.0, "relaxation volume, Å³": 9.9, "atoms around the guest (x y z from it, Å)": "Ta 1.42 -1.42 -0.83; Ta -1.40 1.40 0.94; Ta -1.07 1.08 -1.92; Ta -1.52 -1.87 -0.69; Ta 1.87 1.52 -0.69; Ta -0.43 -1.53 1.97; Ta 1.53 0.43 1.97; Ta -3.59 0.22 -0.54", "strain energy of the fixed cell, eV": 0.03}}}, "compared": {"lowest of these sites": {"r²SCAN": "Ta site", "PBEsol": "Ta site", "RPBE": "Ta site", "optB86b-vdW": "Ta site"}, "each route's highest saddle over the guest on its lowest site, eV": {"as an interstitial": {"r²SCAN": 1.9, "PBEsol": 2.0, "RPBE": 1.76, "optB86b-vdW": 1.92}}}, "run_times": ["r²SCAN relaxation of the perfect supercell, in our DFT code (120 atoms): 214 s on 16 vCPUs (AMD EPYC).", "r²SCAN single points at the full cutoff, on the fine mesh with a search for lower electronic states, and on the coarse mesh, in our DFT code (120 atoms): 1,332 s on 16 vCPUs (Intel Xeon).", "single points in PBEsol, RPBE, optB86b-vdW, in our DFT code (120 atoms): 271 s on 8 vCPUs (AMD EPYC).", "relaxations of a reference crystal or molecule in each functional, in our DFT code, 6 runs (1 to 30 atoms): 5 to 141 s each on 8 vCPUs (AMD EPYC).", "a search for single sites' forms with the learned potential PET-OMat-S 1.0, which only proposes structures (120 atoms): 273 s on 4 vCPUs (AMD EPYC).", "r²SCAN relaxations of one site, in our DFT code (120 atoms): 1,453 s on 8 vCPUs (AMD EPYC 9755).", "r²SCAN single points at the full cutoff, on the fine mesh with a search for lower electronic states, and on the coarse mesh, in our DFT code, 3 runs (120 to 121 atoms): 39 to 42 s each on one H100.", "single points in PBEsol, RPBE, optB86b-vdW, in our DFT code, 2 runs (120 to 121 atoms): 10 to 16 s each on one H100.", "a search for forms and paths with the learned potential PET-OMat-S 1.0, which only proposes structures (121 atoms): 1,259 s on 8 vCPUs (Intel Xeon).", "a stretch of the search for the lowest path, which is many r²SCAN relaxations and elastic bands, in our DFT code (121 atoms): 269 s on one H100."]}